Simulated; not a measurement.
{"property": "hyperfine couplings of a paramagnetic defect, as ESR and ENDOR would see them", "host": "α-quartz SiO₂", "formula": "SiO2", "defect": "N on a site of O next to P on a site of Si", "symbol": "N_O–P_Si", "charge": 1, "spin_S": "1/2", "method": "Every coupling is calculated by DFT, and not measured, in the plane-wave PAW program VASP 6.6.1 (a patched build), with the tensors as in Szász, Hornos, Marsman and Gali (Phys. Rev. B 88, 075202). Each is under its method's name: the screened hybrid HSE06; DD-PBE0, an unscreened hybrid with a share of 1/ε∞ = 0.417 of exact exchange (with ε∞ from r²SCAN in our DFT code); the meta-GGA r²SCAN; or the GGA PBEsol. With less exact exchange a trapped carrier tends to spread further. The cell has 144 sites, on r²SCAN's lattice from our DFT code, with the Γ point alone, a cutoff of 400 eV and the PAW files N, O, P_GW and Si_GW. The starting structure and the spin came from an earlier search over sites, shapes and spins, in r²SCAN and HSE06 in our DFT code. HSE06 relaxed it at that spin, aiming at forces under 0.05 eV/Å. Each method was then made self-consistent at that one structure and spin, from HSE06's orbitals. The contact term includes VASP's perturbative term for the core's polarisation at N and O, which VASP finds with a GGA's potential in every method. It leaves out the frozen core's polarisation at P and Si. The calculation is scalar-relativistic, with no spin–orbit coupling, and so has no g shift and no orbital term. It has no vibrations either. Nuclear spins, moments and abundances are from EasySpin's table, after Stone (IAEA INDC(NDS)-0658 and 0650).", "lab_check": "For nuclei other than transition-metal guests' own, the method passed its check against 73 measured couplings of 45 centres: HSE06's median error in a coupling's size was 7%, with 65 within 30%. DD-PBE0's was 7%, r²SCAN's 10% and PBEsol's 19%. HSE06's median error in 16 measured quadrupole couplings' sizes was 8%, and 58 of 71 centres had the point group of their source's model. Signs weren't checked, and many of the measured values were read from abstracts or from others' tables. Another 8 measured centres have no finished calculation.", "known_error": "In tests in HSE06 on a few centres, the largest coupling of the atom with the most spin changed by up to 7% in a cell twice as large (5 centres, in SiC, AlN, Si₃N₄ and HfO₂), by up to 3% with a higher cutoff and finer grids (9 centres), and by under 1% when relaxed further (10). In the first two of those tests, weaker couplings changed by up to 11% and 6%. All of those were at the Γ point. For five more centres in smaller cells of InGaZnO₄, In₂O₃ and ZnO, three of them at a mean-value point, the higher cutoff and finer grids changed none by over 4%. In narrower gaps the spin reaches further, and the errors are larger: for Se⁺ in Si, in PBEsol, 512 sites on a mesh changed the nearest Si's coupling by about 20%, and a weaker one by over a factor of two. Each PAW file was tested on a few small radicals or free ions, against all-electron X2C in PySCF in the same functional, with the coupling's operator by our own code. Each isotope below has VASP's error in a for the worst test with s-like spin, and for the worst with pure p or d spin, whose a comes from polarisation alone, where there was such a test. Those errors are percentages of the all-electron HSE06 value, and a positive one lies on the side away from zero. With p or d spin, much of r²SCAN's and PBEsol's difference from HSE06 in a is this error in the core's treatment, so b and the atoms' spins compare the functionals more fairly. The field gradients weren't tested in that way. Quadrupole couplings of B, Zn, Ga, Ge and In may be somewhat off. Searching 61 defects again, with three times the random moves, found a lower state at 7 of their 183 stable charges (4%).", "definitions": "Couplings are for H = S·A·I, with the state's whole spin S, and include the sign of the isotope's magnetic moment. The isotropic part a is the contact term. The axial part b is half of the dipolar principal value of largest size, so an axial tensor has a + 2b along its axis and a − b across it. At g = 2, 28.0 MHz splits a line by 1 mT. Vzz is the electric field gradient's principal value of largest size, and η is |Vxx − Vyy|/|Vzz|. In the methods other than HSE06, b and Vzz are from the principal values whose axes lie nearest to HSE06's. An atom's spin is the net spin, in electrons, of all the space that is nearer to it than to any other atom, so a vacancy's is shared among its neighbours. The parts by angular momentum are those within its PAW sphere, which misses much of a diffuse orbital and can take in some of a neighbour's. Places are in Å from the defect's middle. They and the axes are in the Cartesian frame of the primitive cell below. A small v is a vacancy.", "structure_in_HSE06": {"in_words": "One P lies on a 4-fold site of Si, with 3 O at 1.53 Å and 1 N at 1.62 Å. One N lies on a 2-fold site of O, with 1 P at 1.62 Å and 1 Si at 1.75 Å. Those two atoms are 1.62 Å apart.", "atoms_as_element_x_y_z_spin": ["P -0.49 0.27 -0.58 0.01", "N 0.49 -0.27 0.58 0.85", "O -1.42 1.30 0.07 0.03", "O -1.41 -0.77 -1.23 0.00", "O 0.41 0.87 -1.66 0.04", "Si 1.00 -1.80 1.26 0.00"]}, "spin_on_all_atoms_by_element": {"HSE06": {"N": 0.85, "O": 0.14, "P": 0.01, "Si": 0.0}, "DD-PBE0": {"N": 0.88, "O": 0.11, "P": 0.01, "Si": 0.0}, "r²SCAN": {"N": 0.82, "O": 0.18, "P": 0.0, "Si": 0.0}, "PBEsol": {"N": 0.74, "O": 0.25, "P": 0.01, "Si": 0.0}}, "isotopes": {"¹⁴N": {"I": "1", "γ/2π_MHz/T": 3.078, "Q_barn": 0.02044, "natural_abundance_percent": 99.632, "tests_on_radicals": {"with s-like spin": {"all_electron_a_in_HSE06_MHz": 127, "VASP's_error_percent": {"HSE06": 2, "r²SCAN": 13, "PBEsol": 5}}, "with pure p spin": {"all_electron_a_in_HSE06_MHz": 26.2, "VASP's_error_percent": {"HSE06": 6, "r²SCAN": 67, "PBEsol": 22}}, "VASP's_error_in_b_in_HSE06_percent": 3}}, "³¹P": {"I": "1/2", "γ/2π_MHz/T": 17.251, "natural_abundance_percent": 100.0, "tests_on_radicals": {"with s-like spin": {"all_electron_a_in_HSE06_MHz": 1159, "VASP's_error_percent": {"HSE06": 2, "r²SCAN": -4, "PBEsol": 3}}, "with pure p spin": {"all_electron_a_in_HSE06_MHz": 131, "VASP's_error_percent": {"HSE06": 14, "r²SCAN": -21, "PBEsol": 31}}, "VASP's_error_in_b_in_HSE06_percent": -1}}, "²⁹Si": {"I": "1/2", "γ/2π_MHz/T": -8.465, "natural_abundance_percent": 4.6832, "tests_on_radicals": {"with s-like spin": {"all_electron_a_in_HSE06_MHz": -416, "VASP's_error_percent": {"HSE06": 1, "r²SCAN": -5, "PBEsol": 2}}, "with pure p spin": {"all_electron_a_in_HSE06_MHz": -145, "VASP's_error_percent": {"HSE06": 3, "r²SCAN": -15, "PBEsol": 8}}, "VASP's_error_in_b_in_HSE06_percent": -1}}, "¹⁷O": {"I": "5/2", "γ/2π_MHz/T": -5.774, "Q_barn": -0.0256, "natural_abundance_percent": 0.038, "tests_on_radicals": {"with s-like spin": {"all_electron_a_in_HSE06_MHz": -275, "VASP's_error_percent": {"HSE06": 3, "r²SCAN": 15, "PBEsol": 6}}, "with pure p spin": {"all_electron_a_in_HSE06_MHz": -58.8, "VASP's_error_percent": {"HSE06": 5, "r²SCAN": 69, "PBEsol": 19}}, "VASP's_error_in_b_in_HSE06_percent": 2}}}, "about_the_shells": "No symmetry was imposed on the runs. The approximate point group has those of the crystal's operations that keep the nearby atoms within 0.07 Å (0.2 Å in a flexible network, if its bonds match), and the main spins and their couplings within 15%, in HSE06 or on a mesh if one was run. Spins and tensors are averaged over it, since the supercell and its k-point often have less symmetry than the defect. Where they split like nuclei by more than that, the group found is too low. A shell is the nuclei of one element that lie about as far from the defect's middle and whose principal values match within about 5% of the largest, by symmetry or by chance. Its values are their mean, and its place, neighbours and axis are those of one of them. Only the defect's own atoms, those with the most spin and the most strongly coupled are given, and none that lies nearly as close to the defect's image in the next cell. The values are for one frozen structure, whose spin can be gathered on fewer atoms than ESR finds. A real centre that hops or tunnels between like distortions shows their average, and one on another of the host's sites may differ.", "approximate_point_group": "C1", "shells": [{"nucleus": "¹⁴N", "count": 1, "role": "the defect's own and the one with the most spin in HSE06", "place_Å": "0.49 -0.27 0.58", "neighbours": "1 P at 1.62 Å and 1 Si at 1.75 Å", "spin_on_each_atom": {"HSE06": 0.849, "DD-PBE0": 0.88, "r²SCAN": 0.822, "PBEsol": 0.741}, "spin_in_its_sphere_in_HSE06": {"s": 0.02, "p": 0.542}, "isotropic_a_MHz": {"HSE06": 26.6, "DD-PBE0": 31.0, "r²SCAN": 50.4, "PBEsol": 17.9}, "core's_part_of_a_in_HSE06_MHz": -39.2, "axial_b_MHz": {"HSE06": 39.9, "DD-PBE0": 40.9, "r²SCAN": 39.4, "PBEsol": 34.7}, "principal_values_in_HSE06_MHz": [106, -13.8, -12.9], "axis_of_b_in_HSE06": "0.76 -0.02 -0.65", "quadrupole_coupling_eQVzz/h_MHz": {"HSE06": 5.2, "DD-PBE0": 5.36, "r²SCAN": 4.99, "PBEsol": 4.4}, "η_in_HSE06": 0.95}, {"nucleus": "³¹P", "count": 1, "role": "the defect's own", "place_Å": "-0.49 0.27 -0.58", "from_the_nearest_atom_with_the_most_spin_Å": 1.62, "neighbours": "3 O at 1.53 Å and 1 N at 1.62 Å", "spin_on_each_atom": {"HSE06": 0.009, "DD-PBE0": 0.009, "r²SCAN": 0.004, "PBEsol": 0.007}, "spin_in_its_sphere_in_HSE06": {"s": -0.005, "p": -0.011, "d": 0.012}, "isotropic_a_MHz": {"HSE06": -95.5, "DD-PBE0": -106, "r²SCAN": -93.1, "PBEsol": -84.2}, "axial_b_MHz": {"HSE06": 1.94, "DD-PBE0": 2.17, "r²SCAN": 1.83, "PBEsol": 2.04}, "principal_values_in_HSE06_MHz": [-98.3, -96.5, -91.6], "axis_of_b_in_HSE06": "0.73 0.13 -0.67"}, {"nucleus": "²⁹Si", "count": 1, "place_Å": "1.00 -1.80 1.26", "from_the_nearest_atom_with_the_most_spin_Å": 1.75, "neighbours": "3 O at 1.60 Å and 1 N at 1.75 Å", "spin_on_each_atom": {"HSE06": -0.001, "DD-PBE0": 0.0, "r²SCAN": -0.005, "PBEsol": -0.001}, "spin_in_its_sphere_in_HSE06": {"s": -0.004, "p": -0.008, "d": 0.003}, "isotropic_a_MHz": {"HSE06": 32.8, "DD-PBE0": 35.9, "r²SCAN": 35.3, "PBEsol": 27.9}, "axial_b_MHz": {"HSE06": -0.16, "DD-PBE0": -0.24, "r²SCAN": -0.16, "PBEsol": -0.22}, "principal_values_in_HSE06_MHz": [33.1, 32.8, 32.5]}, {"nucleus": "¹⁷O", "count": 1, "place_Å": "0.41 0.87 -1.66", "from_the_nearest_atom_with_the_most_spin_Å": 2.52, "neighbours": "1 P at 1.53 Å and 1 Si at 1.67 Å", "spin_on_each_atom": {"HSE06": 0.039, "DD-PBE0": 0.033, "r²SCAN": 0.046, "PBEsol": 0.056}, "spin_in_its_sphere_in_HSE06": {"s": 0.002, "p": 0.034}, "isotropic_a_MHz": {"HSE06": -16.3, "DD-PBE0": -17.5, "r²SCAN": -18.1, "PBEsol": -13.2}, "core's_part_of_a_in_HSE06_MHz": 5.71, "axial_b_MHz": {"HSE06": -7.65, "DD-PBE0": -6.55, "r²SCAN": -8.81, "PBEsol": -10.0}, "principal_values_in_HSE06_MHz": [-31.6, -8.74, -8.57], "axis_of_b_in_HSE06": "0.54 -0.46 0.70", "quadrupole_coupling_eQVzz/h_MHz": {"HSE06": -7.24, "DD-PBE0": -7.44, "r²SCAN": -6.98, "PBEsol": -6.68}, "η_in_HSE06": 0.23}, {"nucleus": "¹⁷O", "count": 1, "place_Å": "-1.42 1.30 0.07", "from_the_nearest_atom_with_the_most_spin_Å": 2.53, "neighbours": "1 P at 1.53 Å and 1 Si at 1.68 Å", "spin_on_each_atom": {"HSE06": 0.035, "DD-PBE0": 0.029, "r²SCAN": 0.04, "PBEsol": 0.049}, "spin_in_its_sphere_in_HSE06": {"s": 0.001, "p": 0.031}, "isotropic_a_MHz": {"HSE06": -3.41, "DD-PBE0": -4.77, "r²SCAN": -4.68, "PBEsol": -1.22}, "core's_part_of_a_in_HSE06_MHz": 5.39, "axial_b_MHz": {"HSE06": -7.02, "DD-PBE0": -6.12, "r²SCAN": -8.08, "PBEsol": -8.89}, "principal_values_in_HSE06_MHz": [-17.5, 3.74, 3.48], "axis_of_b_in_HSE06": "-0.39 0.69 -0.61", "quadrupole_coupling_eQVzz/h_MHz": {"HSE06": -7.22, "DD-PBE0": -7.41, "r²SCAN": -6.97, "PBEsol": -6.74}, "η_in_HSE06": 0.11}, {"nucleus": "¹⁷O", "count": 1, "place_Å": "-0.08 -2.20 2.37", "from_the_nearest_atom_with_the_most_spin_Å": 2.69, "neighbours": "2 Si at 1.60 to 1.62 Å", "spin_on_each_atom": {"HSE06": 0.036, "DD-PBE0": 0.028, "r²SCAN": 0.046, "PBEsol": 0.061}, "spin_in_its_sphere_in_HSE06": {"s": 0.001, "p": 0.033}, "isotropic_a_MHz": {"HSE06": -2.12, "DD-PBE0": -3.44, "r²SCAN": -3.94, "PBEsol": -0.4}, "core's_part_of_a_in_HSE06_MHz": 5.6, "axial_b_MHz": {"HSE06": -6.96, "DD-PBE0": -5.66, "r²SCAN": -8.51, "PBEsol": -10.4}, "principal_values_in_HSE06_MHz": [-16.0, 4.86, 4.82], "axis_of_b_in_HSE06": "-0.12 0.87 -0.48", "quadrupole_coupling_eQVzz/h_MHz": {"HSE06": -5.37, "DD-PBE0": -5.54, "r²SCAN": -5.05, "PBEsol": -4.89}, "η_in_HSE06": 0.37}, {"nucleus": "¹⁷O", "count": 1, "place_Å": "1.05 -2.87 0.06", "from_the_nearest_atom_with_the_most_spin_Å": 2.7, "neighbours": "2 Si at 1.60 to 1.62 Å", "spin_on_each_atom": {"HSE06": 0.013, "DD-PBE0": 0.009, "r²SCAN": 0.018, "PBEsol": 0.027}, "spin_in_its_sphere_in_HSE06": {"p": 0.012}, "isotropic_a_MHz": {"HSE06": -1.46, "DD-PBE0": -1.47, "r²SCAN": -2.28, "PBEsol": -1.1}, "core's_part_of_a_in_HSE06_MHz": 1.97, "axial_b_MHz": {"HSE06": -2.61, "DD-PBE0": -2.06, "r²SCAN": -3.45, "PBEsol": -4.6}, "principal_values_in_HSE06_MHz": [-6.69, 1.35, 0.96], "axis_of_b_in_HSE06": "0.27 0.89 -0.35", "quadrupole_coupling_eQVzz/h_MHz": {"HSE06": -5.24, "DD-PBE0": -5.37, "r²SCAN": -4.93, "PBEsol": -4.83}, "η_in_HSE06": 0.15}, {"nucleus": "¹⁷O", "count": 1, "place_Å": "-1.40 -0.77 -1.23", "from_the_nearest_atom_with_the_most_spin_Å": 2.67, "neighbours": "1 P at 1.53 Å and 1 Si at 1.68 Å", "spin_on_each_atom": {"HSE06": 0.002, "DD-PBE0": 0.001, "r²SCAN": 0.004, "PBEsol": 0.006}, "spin_in_its_sphere_in_HSE06": {"p": 0.003}, "isotropic_a_MHz": {"HSE06": 1.61, "DD-PBE0": 1.7, "r²SCAN": 1.64, "PBEsol": 1.85}, "core's_part_of_a_in_HSE06_MHz": 0.43, "axial_b_MHz": {"HSE06": -1.1, "DD-PBE0": -0.92, "r²SCAN": -1.3, "PBEsol": -1.58}, "principal_values_in_HSE06_MHz": [3.11, 2.31, -0.58], "axis_of_b_in_HSE06": "-0.48 -0.17 0.86", "quadrupole_coupling_eQVzz/h_MHz": {"HSE06": -7.45, "DD-PBE0": -7.6, "r²SCAN": -7.23, "PBEsol": -7.04}, "η_in_HSE06": 0.17}], "agreement_between_methods": {"about": "Each is against HSE06. The overlap is 1 − Σ|s − s′|/Σ(|s| + |s′|) over all atoms, and is 1 where their spins are the same. The counts and the mean are over the shells above that have a principal value of 5 MHz or more in HSE06, and the mean is of the changes' sizes, in the principal value whose axis lies nearest to that of HSE06's largest.", "DD-PBE0": {"overlap_of_the_atoms'_spins": 0.97, "shells_with_the_same_sign_of_a": "7 of 7", "same_strongest_shell": true, "mean_change_in_the_largest_principal_value_percent": 8}, "r²SCAN": {"overlap_of_the_atoms'_spins": 0.96, "shells_with_the_same_sign_of_a": "7 of 7", "same_strongest_shell": true, "mean_change_in_the_largest_principal_value_percent": 19}, "PBEsol": {"overlap_of_the_atoms'_spins": 0.89, "shells_with_the_same_sign_of_a": "7 of 7", "same_strongest_shell": false, "mean_change_in_the_largest_principal_value_percent": 20}}, "host_crystal": {"space_group": "P3_221", "primitive_cell_Å": ["4.9192 0.0000 0.0000", "-2.4596 4.2602 0.0000", "0.0000 0.0000 5.4160"], "supercell_matrix": [[-2, 1, 0], [-2, -3, 0], [2, 1, 2]], "nearest_image_Å": 13}, "run_times": ["a rough start in PBEsol or PBEsol+U, an HSE06 relaxation, and the couplings in HSE06 and then in the three other methods, in VASP (144 atoms): 4,930 s on 16 vCPUs (AMD EPYC)."]}